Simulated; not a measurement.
{"formula": "FeSe", "space_group": "P4/nmm", "property": "relaxed structure and ground state", "method": {"name": "r²SCAN", "program": "VASP 6.6.1", "in_general": "The crystal is relaxed with density functional theory in VASP, a plane-wave PAW code, using r²SCAN, a meta-GGA functional, with spin. DFT starts from a learned potential's guess (PET-MAD or PET-OMat) where that lies near the starting structure, and from the starting structure too where the guess goes far. A few collinear magnetic orders are tried wherever a moment survives, and the relaxation keeps the starting symmetry unless such an order lowers it. All this is at 0 K, for perfectly ordered crystals, without zero-point energy, spin–orbit coupling, a Hubbard U or long-range dispersion forces. VASP gives the energies, forces and stresses, and our own optimiser moves the atoms and the cell, with the stress corrected for the finite cutoff."}, "structure": {"origin_choice": 2, "cell": {"a": 3.931, "c": 5.771}, "sites": [["Fe", "2a", 0.75, 0.25, 0], ["Se", "2c", 0.25, 0.25, 0.2478]], "relaxed_in": "r²SCAN", "starting_structure": "a measured one from the Crystallography Open Database", "before_relaxation": {"space_group": "P4/nmm", "origin_choice": 2, "cell": {"a": 3.774, "c": 5.522}, "sites": [["Fe", "2a", 0.75, 0.25, 0], ["Se", "2c", 0.25, 0.25, 0.2653]]}}, "values": {"volume_Å3_per_atom": 22.29, "density_g_per_cm3": 5.02, "formation_energy_eV_per_atom": -0.412, "cohesive_energy_eV_per_atom": 4.01, "band_gap_eV": 0.71, "least_direct_gap_eV": 0.73, "magnetic_order": "antiferromagnetic", "net_spin_moment_μB_per_formula_unit": 0.0, "largest_atomic_spin_moment_μB": 3.07}, "measured": ["Measured at 295 K: a = 3.774 Å and c = 5.522 Å (Greenfield et al., Chemistry of Materials, 2014; COD 4002152). The relaxed volume is 13.4% larger. In the measured cell, the relaxed fractional coordinates put every atom within 0.10 Å of its measured place."], "notes_on_the_results": {"notes": ["Relaxed FeSe: space group P4/nmm, 4 atoms in the primitive cell, 22.29 Å³ per atom, 5.02 g/cm³", "Neighbours: Fe has 4 Se at 2.43 Å and 4 Fe at 2.78 Å [FeSe₄ tetrahedron]. Se has 4 Fe at 2.43 Å.", "The strongest bonds, judged by their lengths, form layers, and the shortest contact between those is Se–Se at 4.02 Å.", "DFT ends in this structure both from the starting structure and from a learned potential's guess.", "Formation energy: −0.412 eV per atom, from ferromagnetic bcc Fe (space group Im-3m) and trigonal Se (space group P3_121).", "Magnetism: antiferromagnetic, with no net moment. Spins are opposed in half of the Fe–Fe pairs at 2.78 Å and in all at 3.93 Å. The spins form alternating (111) layers, 2.5 Å apart. The moments within atomic spheres, whose radii are about 0.4 of each atom's shortest bond and so grow with it, are Fe ±3.07 μB.", "This is the lowest state found from 13 collinear starts. On the structure relaxed from parallel spins, rougher runs with fewer k-points give the states these energies in meV per Fe, by the share of Fe–Fe pairs that are opposed: this order (half at 2.79 Å, all at 3.95 Å and all at 5.90 Å), −293; half at 2.79 Å, all at 3.95 Å and half at 5.90 Å, −292; half at 2.79 Å, all at 3.95 Å and none at 5.90 Å, −291; half at 2.79 Å, 3/4 at 3.95 Å and all at 5.90 Å, −260; all at 2.79 Å, none at 3.95 Å and none at 5.90 Å, −85; parallel, 0. With each relaxed and with the full k-points, this state lies 337 meV per Fe below parallel spins. The list leaves out further states, from −259 up. In the list, the state at 0 is a metal.", "This order strains the crystal by up to 2.6%, which is averaged out in the structure above.", "Band gap (r²SCAN): 0.71 eV, indirect. The least direct gap is 0.73 eV. That is in the zone of the magnetic cell, which is twice as large as the crystal's primitive cell and folds its bands."]}, "run_times": {"this_calculation": ["VASP, r²SCAN single point, 12 runs (light settings): from 52 s (4 atoms, 75 k-points, spin-polarised) to 12 min (8 atoms, 128 k-points, spin-polarised) on 4 vCPUs (AMD EPYC), summing to 66 min.", "VASP, r²SCAN single point, 4 runs (16 atoms, 64 k-points, spin-polarised, light settings): 5.7 to 19 min each on 16 vCPUs, summing to 56 min.", "The learned potential PET-OMat, finite-difference Hessian to precondition DFT's relaxation, 13 runs: from 7 s (8 atoms) to 10 s (4 atoms) on 4 vCPUs (Intel Xeon), summing to 1.9 min.", "VASP, r²SCAN relaxation, 9 runs (spin-polarised): from 4.8 min (4 atoms, 216 k-points, 5 steps) to 23 min (8 atoms, 128 k-points, 6 steps) on 16 vCPUs, summing to 2.0 h.", "VASP, r²SCAN relaxation, 4 runs (4 atoms): from 2.1 min (256 k-points, 3 steps) to 12 min (96 k-points, spin-polarised, 9 steps) on 4 vCPUs, summing to 27 min.", "VASP, r²SCAN single point with band energies (8 atoms, 128 k-points, bands at 158 k-points, spin-polarised): 16 min on 16 vCPUs (AMD EPYC).", "Together these used 57 vCPU-hours."]}}